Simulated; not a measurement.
{"film": "amorphous In–Zn oxide (In:Zn = 1:2)", "defect": "an oxygen vacancy", "method": "Plane-wave PAW DFT in VASP 6.6.1, with the potentials In_d, Ga_d_GW, Zn, O and H, at 450 eV, in a periodic amorphous cell of about 72 metal atoms, made self-consistent at the one k-point (¼, ¼, ¼). Each run begins with a rough one in PBEsol, which in a charged cell gives a BRMIX warning, as it starts from neutral atoms. Every run is a single point at a structure that r²SCAN relaxed in our DFT code, in a cell that a learned potential had quenched. A defect's structure is a minimum from a search about one site. It needn't be the lowest there, nor its charge the stable one. The cell has one defect for about 100 O, and a uniform background cancels any charge. Its O are matched to the perfect film's by the least movement, which also names any vacant site, and a distance from the defect is from the nearest of that site and its H. r²SCAN and LAK are meta-GGAs, and HSE06 is a screened hybrid. A shift is a core electron's binding energy, as XPS sees it, less its element's mean in the perfect cell. An initial-state shift has no hole, and is that of the depth of r²SCAN's 1s level, for the metals too. A shift with the hole comes from the cost in total energy of taking an electron from one atom's O 1s, In 3d, Ga 2p or Zn 2p shell and out of the cell, while the valence electrons relax, without spin, and the atoms and the other core electrons are held. That cost less the 1s level's depth is set against its mean over eight O, or two atoms of that metal, drawn at random from the perfect cell, and the difference is added to the initial-state shift. A defect's cell is aligned with the perfect one on the levels of the half of the atoms that lie furthest from the defect. The atoms described are any hydroxyl's O, the nearest metal to any H on metal and, where electrons are trapped, the nearby metal or pair of metals whose spheres gain most s electrons in r²SCAN. Beside an H, those must also match the metals that hold the electrons in our DFT code. If that leaves no O or no metal, the most changed one is added, which is that within 4 Å whose 1s level the defect moves most, up or down. In, Ga and Zn count as bonded to O within 2.65, 2.35 and 2.5 Å, and to H within 2.45, 2.2 and 2.25, and H to O within 1.3.", "film's_making": "The film is modelled by 7 cubic, periodic and stoichiometric cells of 156 atoms, with no surface and no hydrogen of their own. A learned potential cooled each from a melt, at 10 K/ps from 1,900 to 700 K, at no pressure. 1 more of this film's cells was dropped for beginning to crystallise. r²SCAN relaxed the cells to zero pressure, though a cube keeps a shear stress of about 1 GPa, and aged them: it put a vacancy (neutral, and +2) or a proton at each O, or a hydride beside each metal atom, relaxed, undid that and relaxed again, and kept any form that was over 0.04 eV lower with no O–O or metal–metal bond. A wider search can still find lower ones. A sputtered or ALD film isn't made so, and its structure may differ.", "known_errors": "An initial-state shift can have the wrong sign beside a defect: in our first 450 or so defects, r²SCAN's hole added 0.4 to 1.0 eV at a hydroxyl, and took 0.3 to 1.0 eV from a metal with trapped electrons, 0.2 ± 0.1 from a hydride's metal and 0.1 ± 0.2 from an O beside a vacancy. Beside a charged defect that was alone, with no free carriers, the shifts would be roughly 0.2 eV higher for each positive charge and lower for each negative one, which can be 100% of them, and that isn't added. The few drawn atoms leave the zero of the shifts with a hole unsure by about 0.04 eV, or 8% of a shift of 0.5 eV. In five defects' cells, a cutoff of 600 eV or four k-points moved r²SCAN's shifts by at most 0.01 eV, or 2% of their mean size. Between gases, such shifts were within about 5% of those of PySCF with all electrons, though each metal had only two or three gases. No larger cell was tried, and no second code has repeated a film.", "lab_check": "Against hydroxyls' measured O 1s shifts in eight crystalline hydroxides and oxyhydroxides, r²SCAN's were 14% (0.16 eV) off on average, mostly too small, which passes our bar of 25%. LAK's and HSE06's were 12% off. In amorphous InGaZnO₄, ZnGa₂O₄ and ZnAl₂O₄, seven separations of O 1s from a metal's line, less the same in that metal's own oxide, were 92% (0.23 eV) off in r²SCAN, which misses that bar, though the sources themselves scatter by 0.1 to 0.3 eV. The shifts of metal–metal bonds in GaSe and InSe had the right sign and were 33% too small, but are too few for a test. No shift at a vacancy or a hydride was checked.", "series": "XPS shifts: oxygen vacancies in amorphous In–Zn oxide (In:Zn = 1:2)", "cell": {"name": "cell 1, site 98", "atoms_with_no_defect": "In24 Zn48 O84", "side_Å": 12.46, "film's_density_g/cm³": 6.17}, "charge": "0", "metals_about_the_vacant_site_in_the_perfect_film": "In4", "atoms_within_4_Å_of_the_defect_or_described_below,_by_their_numbers_in_this_cell,_xyz_in_Å": "the vacant site: 0.00 0.00 0.00; In 0: -1.66 0.13 0.31; In 9: 0.51 -1.69 0.46; O 90: 1.98 -0.94 -1.07; In 13: 0.65 -0.09 -2.38; O 150: -1.44 2.15 -0.48; O 145: 1.95 -0.79 1.70; Zn 36: 0.69 2.72 -0.57; In 6: 1.75 1.35 1.93; O 116: 2.39 1.84 -0.07; O 107: -1.61 -2.56 0.65; O 117: -1.91 -0.28 2.48; O 148: -1.32 -0.31 -2.91; O 93: 0.45 2.00 -2.49; O 74: 0.39 2.91 1.67; Zn 51: 3.49 0.27 -0.55; O 140: -3.66 -0.37 0.29; In 15: -1.72 2.22 -2.56; O 82: 0.58 -2.75 -2.60; O 118: 0.84 -3.73 1.07", "about_this_form": ["In r²SCAN this form's highest filled level lies 0.3 to 0.7 eV under the conduction edge. ", "The film doesn't go back once this defect is undone, so its changes include a lasting rearrangement."], "atoms": [{"line": "O 1s of atom 90", "is": "the most changed O within 4 Å", "neighbours_(and_how_many_O_each_metal_has)": "Zn at 2.01 Å (4 O), Zn at 2.03 Å (5 O), In at 2.05 Å (4 O), In at 2.25 Å (4 O)", "from_the_defect_Å": 2.44, "in_the_perfect_film": "Zn at 1.95 Å (4 O), Zn at 2.00 Å (4 O), In at 2.06 Å (6 O), In at 2.31 Å (5 O)", "moved_from_there_Å": 0.85, "initial-state_shift_in_r²SCAN_eV": 0.3, "of_which_the_change_from_the_perfect_film_eV": 0.56, "shift_with_the_hole_eV": {"r²SCAN": 0.15, "LAK": 0.09, "HSE06": 0.16}}, {"line": "In 3d of atom 0", "is": "a metal with a share of the trapped electrons", "neighbours": "O at 2.07, 2.18 and 2.22 Å; nearest metal In at 2.84 Å", "from_the_defect_Å": 1.69, "in_the_perfect_film": "O at 2.04, 2.11, 2.12, 2.20 and 2.26 Å; nearest metal Zn at 2.84 Å", "moved_from_there_Å": 0.62, "s_electrons_gained_in_r²SCAN": 0.14, "initial-state_shift_in_r²SCAN_eV": 0.52, "of_which_the_change_from_the_perfect_film_eV": 0.38, "shift_with_the_hole_eV": {"r²SCAN": -0.14, "LAK": -0.15, "HSE06": -0.16}}, {"line": "In 3d of atom 9", "is": "a metal with a share of the trapped electrons", "neighbours": "O at 2.10, 2.15, 2.25 and 2.30 Å; nearest metal In at 2.84 Å", "from_the_defect_Å": 1.83, "in_the_perfect_film": "O at 2.11, 2.12, 2.13, 2.17 and 2.25 Å; nearest metal Zn at 3.00 Å", "moved_from_there_Å": 0.4, "s_electrons_gained_in_r²SCAN": 0.08, "initial-state_shift_in_r²SCAN_eV": 0.78, "of_which_the_change_from_the_perfect_film_eV": 0.35, "shift_with_the_hole_eV": {"r²SCAN": 0.19, "LAK": 0.2, "HSE06": 0.18}}], "other_atoms_within_4_Å": {"columns": "the atom (and its neighbours), its distance from the defect in Å, its initial-state shift in r²SCAN, and the change in that from the perfect film, in eV", "rows": ["In 13 (4 O, was 6 O) 2.47 0.36 0.33", "O 150 (In2Zn2) 2.63 0.38 0.25", "O 145 (In3Zn) 2.71 0.05 -0.14", "Zn 36 (5 O) 2.86 -0.05 0.08", "In 6 (5 O, was 6 O) 2.93 -0.03 -0.19", "O 116 (InZn3) 3.01 -0.20 -0.06", "O 107 (In3Zn) 3.10 -0.17 -0.02", "O 117 (In3Zn) 3.14 0.15 -0.03", "O 148 (In2Zn2) 3.21 0.12 0.23", "O 93 (In2Zn2) 3.23 0.40 0.17", "O 74 (InZn3) 3.37 -0.36 -0.03", "Zn 51 (4 O) 3.54 -0.17 -0.04", "O 140 (In2Zn2, was In2Zn) 3.69 -0.54 0.08", "In 15 (6 O) 3.80 0.12 0.18", "O 82 (Zn4, was In2Zn3) 3.83 0.25 -0.39", "O 118 (InZn3) 3.97 0.25 0.20"]}, "initial-state_shifts_in_r²SCAN_of_the_cell's_83_O": {"mean_change_from_the_perfect_film_of_the_12_within_4_Å_eV": 0.07, "greatest_eV": {"here": 0.62, "at_the_same_sites_in_the_perfect_film": 0.64}, "number_over_+0.8_eV": {"here": 0, "at_the_same_sites_in_the_perfect_film": 0}}, "mean_seconds_for_one_hole_on_16_vCPUs,_with_the_last_two_starting_from_r²SCAN's_orbitals": {"the start in PBEsol": 210, "r²SCAN": 352, "LAK": 401, "HSE06": 2027}, "run_times": ["r²SCAN ground state, with core levels and field gradients, in VASP, 2 runs (155 to 156 atoms): 532 to 585 s each on 16 vCPUs (AMD EPYC, Intel Xeon).", "single points with a core hole in r²SCAN, then LAK, then HSE06, in VASP, 3 runs (155 atoms): 2,813 to 3,287 s each on 16 vCPUs (AMD EPYC).", "LAK ground state, with core levels and field gradients, in VASP (155 atoms): 792 s on 16 vCPUs (AMD EPYC).", "HSE06 ground state, with core levels and field gradients, in VASP (155 atoms): 2,220 s on 16 vCPUs (Intel Xeon)."]}